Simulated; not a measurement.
{"formula": "SrMn3(CO3)4", "space_group": "R32", "property": "lattice thermal conductivity", "of": {"temperature_K": 300}, "method": {"name": "harmonic phonons by finite displacements in r²SCAN+U", "program": "Our DFT code for the forces and phonopy 4.13 for the interpolation, with our own scripts for the force constants and sums", "known_error": "In our tests of r²SCAN, 11 of 136 crystals with a measured structure had an imaginary mode, and in 7 crystals whose lowest mode was at 20i to 73i cm⁻¹, VASP's lay within 9 cm⁻¹ of it."}, "notes": ["Its magnetic state has less symmetry than its space group, as has any distortion that comes with it, which can split modes, and where it makes two kinds of one named point, the softer is listed.", "Wavevectors q are in the reciprocal axes of the conventional cell. After ≡ comes the shortest equivalent one.", "The remaining notes are on the crystal's structure and ground state.", "In our tests on oxides of divalent Mn or Ni, the gap in r²SCAN with a U was mostly too narrow, by up to 1.8 eV.", "r²SCAN+U can choose the wrong magnetic order, or give one to a crystal that really has none."], "structure": {"cell": {"a": 9.816, "c": 8.2}, "sites": [["Sr", "3a", 0, 0, 0], ["Mn", "9d", 0.5389, 0, 0], ["C", "3b", 0, 0, 0.5], ["C", "9e", 0.4577, 0, 0.5], ["O", "9e", 0.5896, 0, 0.5], ["O", "9e", 0.8688, 0, 0.5], ["O", "18f", 0.0043, 0.207, 0.1828]], "relaxed_in": "r²SCAN+U (U = 1.7 eV on Mn)", "starting_structure": "a calculated one from the Alexandria database"}, "values": {"conductivity_W_per_m_K": null}, "ground_state": {"method": "r²SCAN+U", "program": "our DFT code", "energy_above_hull_meV_per_atom": 20, "magnetic_order": "antiferromagnetic"}, "notes_on_the_results": {"notes": ["No conductivity was calculated, since the Boltzmann equation needs every phonon to be real.", "There are imaginary modes at 3 of the 6 wavevectors that were calculated. The lowest calculated mode is 37i cm⁻¹ at q = (0, 1/2, 1) ≡ (1/2, 1/2, 0). It has 83% of its kinetic energy on O. O moves furthest. So the crystal would distort at 0 K, unless zero-point motion prevents it. Heat can make such a structure stable, which harmonic phonons can't show."]}, "run_times": {"this_property": ["Our DFT code, r²SCAN+U single point, 282 runs (spin-polarised): from 16 s (40 atoms, 32 k-points) to 72 s (80 atoms, 16 k-points) on 16 vCPUs (AMD EPYC), summing to 2.8 h.", "Our DFT code, PBEsol+U single point (40 atoms, 20 k-points, spin-polarised): 25 s on 4 vCPUs (AMD EPYC).", "Our DFT code, PBEsol+U single point (40 atoms, 108 k-points, spin-polarised): 44 s on 16 vCPUs (AMD EPYC).", "Our DFT code, PBEsol+U relaxation (40 atoms, 20 k-points, spin-polarised, 6 steps): 21 s on 16 vCPUs (AMD EPYC).", "Our DFT code, PBEsol+U single point with band energies, 3 runs (40 atoms, 108 k-points, spin-polarised): from 56 s (bands at 20 k-points) to 1.7 min (bands at 79 k-points) on 16 vCPUs (AMD EPYC), summing to 4.0 min.", "Our DFT code, PBEsol+U DFPT permittivity and Born charges with their ground state (40 atoms, 20 k-points, further k-points of its own for the field's response, spin-polarised): 45 s on 16 vCPUs (AMD EPYC).", "phonopy, phonon spectrum and thermal properties from given force constants (20 atoms): 7 s on 4 vCPUs (AMD EPYC).", "phonopy, phonon density of states from given force constants (20 atoms): 4 s on 4 vCPUs (AMD EPYC).", "Together these used 47 vCPU-hours."]}}